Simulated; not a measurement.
{"material": "amorphous SiO₂/largely crystalline HfO₂ with an oxide layer of Sc", "family": "dipole layers between amorphous silica and largely crystalline hafnia", "design": {"dopant": "Sc", "codopant": null, "share": 50}, "added_cations_1e14_per_cm2": {"Sc": 7.26}, "method": "Learned potentials made this structure. NEP89 quenched the two films, and PET-MAD relaxed them, and then, with every mass set to 25 u, melted the middle of the stack at 5000 K, held it at 3200 K for 4.5 ps, cooled it to 1400 K in 9 ps and then to 100 K, and relaxed it. r²SCAN at 500 eV (PAW, Γ point, dipole correction) then relaxed it for up to 12 steps, towards 0.12 eV/Å. Atoms tagged 0 stayed where the potentials put them, and those tagged 2 moved as one body. The undoped stacks' and crystalline oxides' values were calculated beforehand in the DFT code, with the same PAW files. A threshold shift is the vacuum step of a blank, which is the same stack with a layer of HfO₂, less this stack's.", "check_against_measurements": "This method missed its check: for six elements, differences between mean shifts were 0.32 V off, where 0.25 was allowed and predicting no change gives 0.44. That supports a large change's direction, and not its size. The other quantities are unchecked. Measured with Sc alone, in other stacks: −0.05 V for a whole film of its oxide, with fixed charge taken out (Adachi et al., ECS Transactions 11(4), 157, 2007).", "limits": "There is no silicon channel, gate metal or fixed charge, and the layer was put at the interface by hand. The potentials have no explicit long-range electrostatics. PET-MAD's energies favour large dipoles more than r²SCAN's do, so it probably exaggerates differences between layers. The slab's free faces can set its gap. The melt's height is fixed by an assumed volume for each oxide, which the added thickness mostly repeats.", "note": "This is one small glass. Its step scatters from glass to glass by 0.6 to 1.2 V, depending on the layer, so only the mean of many is a prediction. A state's shares are as the DFT code divides it among the atoms, and another division would give other shares.", "zero_of_the_shifts": "The blank only adds HfO₂ to HfO₂, which should shift nothing, yet its vacuum step lies 0.26 ± 0.05 V from that of the stack with no layer, for an unknown cause. So the zero of these shifts is unsure by about that much, and those from the blank were mostly more negative than the measured ones. This layer's mean shift is negative from the blank and positive from the stack with no layer, so the calculation doesn't show which way it moves a threshold.", "threshold_shift_of_all_cells_V": {"mean": -0.062, "standard_error": 0.065, "cells": 127, "mean_from_the_stack_with_no_layer": 0.209}, "r2SCAN": {"vacuum_step_hafnia_less_silica_eV": -1.531, "slab_gap_eV": 3.726, "highest_filled_state_shares": {"O": 0.95, "Si": 0.0, "Hf": 0.05, "Sc": 0.0}, "lowest_empty_state_shares": {"O": 0.21, "Si": 0.02, "Hf": 0.03, "Sc": 0.74}, "threshold_shift_V": -0.095, "largest_force_left_eV_per_angstrom": 0.054, "dopants": {"Sc": {"effective_coordination_number": 4.98, "oxygen_bond_angstrom": 2.093, "share_of_its_oxygens_on_Si": 0.59, "share_of_its_oxygens_on_Hf": 0.56}}, "Si_O_Si_bridges": 37, "oxygens_on_one_Si": 22, "O_O_bonds": 0}, "structure_from_the_learned_potentials": {"cell_angstrom": [10.5, 10.5, 29.0], "elements": "O Si O O O O O O O O O O O Si Si Si O O Si Si O O O O Si Si O Si Si O Si O Si O O O O Si O Si Si O O O Si O O O O O Si O O O O O O O Si O Si O Si O O Si Si Si Si O O O O Hf O O O Hf O O O Hf O O Hf O O Hf Hf O O Hf O O O O Hf O O O O Hf Hf O Hf O Hf Hf O Hf O O O Hf O O Hf O O Hf O O O Hf Hf O Hf O O O O Hf Hf O O Hf O O O O O Hf O O Sc O Sc Sc Sc O O O O O O Sc Sc O O O Sc O O Sc", "tags": "10011000111011110011001000001110011011000111110101101001111000011100110012112122211122112221111112212122222121121222112122112111221221122111222111111111111111111111", "positions_angstrom": [[6.257, 5.87, 14.49], [8.002, 7.991, 6.188], [7.133, 3.147, 7.559], [7.843, 6.515, 9.634], [3.926, 3.412, 16.277], [8.863, 3.274, 5.651], [6.727, 7.056, 5.801], [1.797, 2.548, 8.638], [2.297, 6.861, 13.091], [5.963, 2.364, 14.714], [3.291, 2.696, 14.037], [3.029, 1.208, 6.724], [3.426, 8.628, 16.059], [5.74, 0.076, 12.067], [0.433, 2.904, 12.348], [1.756, 5.923, 16.984], [7.755, 9.486, 5.526], [6.931, 1.698, 5.302], [4.411, 2.322, 15.126], [7.113, 7.083, 15.067], [6.109, 5.636, 7.934], [7.339, 0.576, 7.662], [0.196, 3.167, 10.745], [2.779, 5.827, 8.54], [5.842, 5.8, 6.347], [6.678, 1.872, 8.429], [9.803, 2.257, 8.107], [6.895, 0.259, 6.104], [4.567, 8.889, 9.592], [0.043, 7.377, 14.577], [1.441, 5.795, 12.264], [10.271, 7.116, 8.319], [10.006, 3.238, 6.788], [6.778, 8.56, 15.673], [4.227, 0.81, 15.734], [5.298, 10.439, 6.106], [4.977, 5.841, 10.209], [6.784, 2.161, 11.479], [10.113, 4.796, 7.234], [2.876, 5.554, 6.94], [8.895, 7.682, 8.978], [7.116, 2.26, 9.91], [10.202, 10.06, 13.204], [5.066, 9.718, 10.892], [9.54, 6.561, 13.606], [1.361, 1.548, 12.476], [8.03, 8.326, 7.773], [2.282, 5.581, 10.919], [1.516, 6.285, 6.355], [5.667, 9.989, 13.528], [1.043, 0.413, 13.595], [4.183, 9.732, 8.272], [5.273, 1.632, 11.816], [0.881, 2.665, 6.139], [4.234, 6.1, 6.216], [9.171, 8.684, 10.2], [2.387, 7.076, 17.941], [3.359, 7.905, 10.057], [3.389, 6.273, 9.958], [3.01, 3.944, 6.746], [10.464, 6.344, 6.895], [6.355, 4.455, 5.532], [4.367, 0.51, 7.309], [1.273, 4.26, 12.968], [0.028, 0.731, 10.054], [6.244, 6.454, 9.303], [2.219, 2.569, 7.058], [7.271, 3.165, 5.946], [0.354, 2.162, 9.395], [5.817, 8.001, 9.132], [9.401, 7.14, 5.889], [5.075, 1.674, 8.212], [7.499, 9.936, 19.423], [9.208, 10.093, 23.27], [4.019, 9.969, 19.697], [0.205, 6.344, 17.174], [5.708, 8.629, 21.877], [9.237, 5.09, 16.429], [2.208, 0.852, 21.69], [2.209, 3.377, 21.878], [7.459, 0.886, 23.646], [3.997, 8.522, 18.169], [0.705, 4.473, 19.861], [2.237, 9.713, 18.044], [7.457, 7.51, 22.166], [3.956, 6.137, 23.638], [3.949, 7.297, 19.993], [7.517, 2.968, 18.128], [2.209, 10.094, 23.271], [3.959, 8.945, 23.698], [9.206, 0.846, 21.687], [5.751, 0.532, 19.511], [7.456, 2.04, 19.952], [0.787, 9.099, 16.097], [2.203, 1.929, 18.003], [10.348, 6.286, 12.217], [4.097, 3.232, 18.342], [3.958, 0.887, 23.641], [2.208, 8.627, 21.879], [2.123, 4.555, 17.765], [5.709, 6.103, 21.685], [2.069, 5.82, 19.735], [3.958, 2.262, 22.171], [9.208, 3.372, 21.882], [5.708, 4.846, 23.267], [7.455, 3.696, 23.696], [3.957, 7.513, 22.168], [0.422, 3.183, 18.43], [7.457, 8.944, 23.693], [2.054, 7.976, 14.708], [3.957, 1.987, 19.978], [0.46, 3.694, 23.696], [7.894, 6.584, 16.454], [5.709, 10.095, 23.27], [9.21, 8.624, 21.878], [0.456, 6.135, 23.646], [7.222, 8.33, 18.084], [3.858, 4.736, 19.663], [9.212, 6.096, 21.686], [2.183, 0.606, 19.594], [2.202, 6.101, 21.688], [3.959, 3.696, 23.696], [6.044, 4.341, 18.471], [0.497, 8.466, 18.231], [0.458, 7.507, 22.172], [2.268, 5.88, 15.48], [5.572, 6.0, 19.568], [0.274, 3.631, 16.163], [0.459, 8.943, 23.698], [7.458, 6.138, 23.638], [8.29, 0.36, 15.376], [2.208, 4.845, 23.27], [7.457, 2.259, 22.172], [0.7, 7.361, 19.924], [9.032, 4.343, 18.268], [0.459, 2.258, 22.17], [5.708, 3.379, 21.876], [7.221, 7.231, 19.796], [0.492, 1.911, 20.024], [0.322, 9.974, 19.519], [5.711, 0.853, 21.689], [9.208, 4.844, 23.27], [0.456, 0.884, 23.642], [9.126, 8.774, 17.468], [9.378, 10.245, 11.256], [9.015, 5.189, 14.303], [9.482, 2.016, 15.354], [9.181, 0.614, 19.639], [9.35, 9.126, 15.338], [7.999, 3.432, 16.011], [5.466, 7.114, 17.879], [5.708, 1.872, 17.96], [7.215, 3.428, 12.306], [0.889, 1.154, 15.09], [5.666, 9.696, 17.758], [6.173, 10.498, 15.35], [2.388, 0.03, 16.157], [9.731, 2.615, 13.401], [7.403, 0.553, 11.769], [8.228, 7.575, 13.855], [2.106, 3.807, 15.069], [2.245, 9.866, 13.936], [9.315, 1.79, 17.887], [7.069, 4.04, 14.162]]}, "structure_after_r2SCAN": {"cell_angstrom": [10.5, 10.5, 29.0], "elements": "O Si O O O O O O O O O O O Si Si Si O O Si Si O O O O Si Si O Si Si O Si O Si O O O O Si O Si Si O O O Si O O O O O Si O O O O O O O Si O Si O Si O O Si Si Si Si O O O O Hf O O O Hf O O O Hf O O Hf O O Hf Hf O O Hf O O O O Hf O O O O Hf Hf O Hf O Hf Hf O Hf O O O Hf O O Hf O O Hf O O O Hf Hf O Hf O O O O Hf Hf O O Hf O O O O O Hf O O Sc O Sc Sc Sc O O O O O O Sc Sc O O O Sc O O Sc", "tags": "10011000111011110011001000001110011011000111110101101001111000011100110012112122211122112221111112212122222121121222112122112111221221122111222111111111111111111111", "positions_angstrom": [[6.644, 5.789, 14.41], [8.002, 7.991, 6.188], [7.133, 3.147, 7.559], [7.879, 6.505, 9.632], [4.417, 3.435, 16.065], [8.863, 3.274, 5.651], [6.727, 7.056, 5.801], [1.797, 2.548, 8.638], [2.576, 6.786, 12.884], [6.385, 2.286, 14.555], [3.646, 2.569, 13.911], [3.029, 1.208, 6.724], [3.867, 8.618, 15.806], [5.905, 0.012, 12.034], [0.574, 2.864, 12.302], [2.248, 5.904, 16.77], [7.755, 9.486, 5.526], [6.931, 1.698, 5.302], [4.834, 2.279, 14.962], [7.501, 7.017, 14.94], [6.109, 5.636, 7.934], [7.339, 0.576, 7.662], [0.236, 3.157, 10.732], [2.779, 5.827, 8.54], [5.842, 5.8, 6.347], [6.678, 1.872, 8.429], [9.803, 2.257, 8.107], [6.895, 0.259, 6.104], [4.605, 8.878, 9.578], [0.41, 7.306, 14.386], [1.675, 5.686, 12.156], [10.271, 7.116, 8.319], [10.006, 3.238, 6.788], [7.205, 8.496, 15.544], [4.634, 0.8, 15.634], [5.298, 10.439, 6.106], [5.07, 5.818, 10.212], [6.945, 2.11, 11.46], [10.113, 4.796, 7.234], [2.876, 5.554, 6.94], [8.895, 7.682, 8.978], [7.175, 2.212, 9.885], [10.482, 9.988, 13.138], [5.161, 9.711, 10.858], [9.864, 6.522, 13.437], [1.546, 1.539, 12.362], [8.03, 8.326, 7.773], [2.499, 5.355, 10.848], [1.516, 6.285, 6.355], [5.927, 9.878, 13.475], [1.334, 0.359, 13.45], [4.183, 9.732, 8.272], [5.454, 1.582, 11.858], [0.881, 2.665, 6.139], [4.234, 6.1, 6.216], [9.193, 8.666, 10.204], [2.89, 7.056, 17.709], [3.425, 7.858, 10.062], [3.496, 6.223, 9.922], [3.01, 3.944, 6.746], [10.464, 6.344, 6.895], [6.355, 4.455, 5.532], [4.367, 0.51, 7.309], [1.478, 4.189, 12.926], [0.093, 0.719, 10.031], [6.291, 6.454, 9.29], [2.219, 2.569, 7.058], [7.271, 3.165, 5.946], [0.366, 2.161, 9.378], [5.841, 7.99, 9.089], [9.401, 7.14, 5.889], [5.075, 1.674, 8.212], [7.975, 9.927, 19.2], [9.718, 10.081, 23.04], [4.502, 9.962, 19.451], [0.695, 6.313, 16.973], [6.218, 8.617, 21.646], [9.717, 5.071, 16.251], [2.718, 0.84, 21.46], [2.719, 3.366, 21.648], [7.969, 0.874, 23.415], [4.477, 8.52, 17.918], [1.212, 4.46, 19.659], [2.707, 9.7, 17.814], [7.967, 7.499, 21.936], [4.467, 6.125, 23.407], [4.442, 7.301, 19.764], [7.993, 2.979, 17.952], [2.719, 10.082, 23.041], [4.47, 8.933, 23.467], [9.716, 0.835, 21.456], [6.233, 0.528, 19.29], [7.96, 2.013, 19.745], [1.231, 9.004, 15.882], [2.689, 1.93, 17.795], [10.612, 6.221, 12.029], [4.602, 3.228, 18.124], [4.469, 0.875, 23.411], [2.719, 8.615, 21.649], [2.603, 4.533, 17.54], [6.219, 6.091, 21.454], [2.568, 5.809, 19.514], [4.468, 2.25, 21.94], [9.718, 3.36, 21.651], [6.218, 4.834, 23.036], [7.965, 3.685, 23.466], [4.467, 7.501, 21.938], [0.915, 3.181, 18.23], [7.967, 8.933, 23.463], [2.454, 7.938, 14.485], [4.469, 1.977, 19.748], [0.97, 3.682, 23.466], [8.362, 6.551, 16.294], [6.219, 10.084, 23.04], [9.72, 8.612, 21.648], [0.966, 6.123, 23.416], [7.706, 8.32, 17.872], [4.352, 4.735, 19.426], [9.722, 6.084, 21.455], [2.667, 0.594, 19.36], [2.713, 6.089, 21.457], [4.469, 3.684, 23.466], [6.543, 4.342, 18.286], [0.984, 8.438, 18.01], [0.968, 7.495, 21.941], [2.728, 5.855, 15.26], [6.056, 6.01, 19.347], [0.723, 3.599, 15.977], [0.969, 8.932, 23.467], [7.968, 6.126, 23.407], [8.651, 0.274, 15.293], [2.718, 4.833, 23.039], [7.967, 2.247, 21.941], [1.21, 7.351, 19.7], [9.533, 4.329, 18.091], [0.969, 2.247, 21.94], [6.218, 3.367, 21.645], [7.716, 7.213, 19.568], [0.977, 1.892, 19.799], [0.809, 9.961, 19.284], [6.221, 0.841, 21.459], [9.718, 4.832, 23.04], [0.966, 0.872, 23.411], [9.608, 8.737, 17.277], [9.512, 10.204, 11.249], [9.382, 5.148, 14.15], [9.841, 1.914, 15.348], [9.668, 0.586, 19.42], [9.744, 9.059, 15.156], [8.425, 3.41, 15.887], [5.945, 7.109, 17.656], [6.212, 1.868, 17.737], [7.468, 3.398, 12.184], [1.222, 1.056, 14.959], [6.143, 9.707, 17.52], [6.552, 10.435, 15.274], [2.804, -0.009, 15.923], [9.907, 2.55, 13.378], [7.567, 0.506, 11.719], [8.568, 7.526, 13.69], [2.522, 3.774, 14.896], [2.576, 9.833, 13.693], [9.8, 1.767, 17.65], [7.506, 3.978, 14.038]]}, "run_times": ["melt and quench of 2 cells with the learned potential PET-MAD, 64 runs (164 atoms): 3,988 to 5,623 s each on 4 vCPUs (AMD EPYC).", "r²SCAN relaxation, 127 runs (164 atoms): 100 to 1,087 s each on 16 vCPUs (AMD EPYC, Intel Xeon).", "HSE06 single point, 4 runs (164 atoms): 388 to 533 s each on 16 vCPUs (AMD EPYC)."]}